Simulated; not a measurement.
{"formula": "NaCuCl3", "space_group": "P-1", "property": "magnetic ground state among collinear orders", "method": {"name": "r²SCAN+U+rVV10 (U = 3 eV on Cu)", "program": "dft", "known_error": "It can choose the wrong order, or give one to a crystal that really has none, and on three antiferromagnets of divalent Cu in our tests, r²SCAN with a U made the strongest coupling 1.3 to 1.9 times the measured one. Its competing phases and elements may have used any of our builds. Put on one zero, their energies agreed within 0.13 meV per atom in nine of ten, but about one magnetic run in fifty ended in another state."}, "notes": ["The moments are spins alone, and a site's is that within a sphere whose radius is about 0.4 of its atom's shortest bond.", "A label such as Cl1 counts that element's sites, in the structure's order.", "In our tests on five chlorides and bromides, the gap in r²SCAN with a U was up to 1.5 eV too narrow."], "caution": "Some of these results are doubtful; see the notes after them.", "structure": {"cell": {"a": 3.889, "b": 6.847, "c": 8.965, "alpha": 101.86, "beta": 103.41, "gamma": 97.37}, "sites": [["Na", "2i", 0.2658, 0.2834, 0.0569], ["Cu", "2i", 0.0846, 0.8611, 0.3407], ["Cl", "2i", 0.1017, 0.4676, 0.7972], ["Cl", "2i", 0.228, 0.1936, 0.4792], ["Cl", "2i", 0.3724, 0.9386, 0.1574]], "relaxed_in": "r²SCAN+U+rVV10 (U = 3 eV on Cu)", "starting_structure": "a calculated one from the Alexandria database"}, "values": {"magnetic_order": "antiferromagnetic", "kind_of_order_is_decided_in_this_method": true, "net_moment_μB_per_formula_unit": 0.0, "site_moments_μB": {"Cu": [0.59, -0.59], "Cl1": [0.07, -0.07], "Cl2": [0.17, -0.17], "Cl3": [0.08, -0.08]}, "list_of_orders": [{"order": "the ground state's order (spins opposed in none of the Cu–Cu pairs at 3.34 Å, none at 3.76 Å, none at 6.20 Å, all at 6.24 Å and all at 6.68 Å)", "energy_meV_per_magnetic_atom": -4.2}, {"order": "spins opposed in none of the Cu–Cu pairs at 3.34 Å, all at 3.76 Å, all at 6.20 Å, none at 6.24 Å and none at 6.68 Å", "energy_meV_per_magnetic_atom": -4.2}, {"order": "spins opposed in none of the Cu–Cu pairs at 3.34 Å, none at 3.76 Å, none at 6.20 Å, none at 6.24 Å and all at 6.68 Å", "energy_meV_per_magnetic_atom": -4.1}, {"order": "spins opposed in none of the Cu–Cu pairs at 3.34 Å, all at 3.76 Å, all at 6.20 Å, all at 6.24 Å and none at 6.68 Å", "energy_meV_per_magnetic_atom": -4.1}, {"order": "parallel spins", "energy_meV_per_magnetic_atom": 0}, {"order": "spins opposed in all of the Cu–Cu pairs at 3.34 Å, none at 3.76 Å, none at 6.20 Å, all at 6.24 Å and none at 6.68 Å", "energy_meV_per_magnetic_atom": 2.7}]}, "ground_state": {"method": "r²SCAN+U+rVV10", "program": "dft", "energy_above_hull_meV_per_atom": 36}, "notes_on_the_results": {"notes": ["By their coarse meshes of k-points, the list's energies can be several meV off.", "The crystal's relaxation moved far from the starting structure.", "Another structure of this formula, one built by analogy with a form of KCuCl₃, in space group P2_1/c, lies 8 meV per atom below the crystal.", "Spins are parallel out to 6.20 Å, and opposed in all of the Cu–Cu pairs at 6.24 Å and in all at 6.68 Å. The spins form alternating (0 1 −1) layers, 5.9 Å apart.", "This is the lowest state found from 22 collinear starts. The list's distances and energies, per Cu, are from rougher runs with fewer k-points, on the structure relaxed from parallel spins. With the full k-points, and relaxed only where that promised a gain, this state lies 4.2 meV per Cu below parallel spins. Relaxing this order promised next to no gain, so its structure is the one to which the parallel start relaxed. The list leaves out further states, from −0.8 up.", "The electrons with a U may settle in several states, and this is the lowest that a search found in this cell."]}}